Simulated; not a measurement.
{"formula": "Pd6SnSb", "space_group": "P4/mmm", "property": "Mössbauer parameters", "of": {"nucleus": "121Sb"}, "method": {"name": "r²SCAN", "program": "dft", "known_error": "In our tests its isomer shifts missed 16 measured ones by 0.5 mm/s on average, and its quadrupole couplings missed 83 measured ones of various elements, three of them Sb's, by 10% in the median."}, "notes": ["The parameters are for atoms at rest. Velocities are for the γ ray of 37.13 keV. The coupling is eQVzz, for the ground level's tabulated quadrupole moment Q of −543 mb (Stone, IAEA, INDC(NDS)-0833, 2021).", "The isomer shift is against InSb, from the density at the nucleus by a straight line that is fitted to the measured shifts of 16 sites. In our tests that line put InSb itself at +0.47 mm/s, and not at zero. How well it ranks similar crystals hasn't been tested.", "Spin–orbit coupling is left out, which can move the gradients at and beside Sn and Sb. In our tests it moved some heavy elements' by next to nothing, and Bi's in Bi₂Se₃ by over half."], "structure": {"cell": {"a": 5.677, "c": 4.002}, "sites": [["Pd", "2e", 0, 0.5, 0.5], ["Pd", "4j", 0.2488, 0.2488, 0], ["Sn", "1b", 0, 0, 0.5], ["Sb", "1d", 0.5, 0.5, 0.5]], "relaxed_in": "r²SCAN", "starting_structure": "a calculated one from the Alexandria database"}, "values": {"sites": {"Sb": {"isomer_shift_mm_per_s": 0.61, "quadrupole_coupling_mm_per_s": -1.24, "Vzz_1e21_V_per_m2": 2.84, "asymmetry": 0, "Vzz_axis": "along c"}}}, "ground_state": {"method": "r²SCAN", "program": "dft", "energy_above_hull_meV_per_atom": 31, "magnetic_order": "none"}, "notes_on_the_results": {"notes": ["By Löwdin's projections, Sb's valence shell holds 1.62 s and 3.12 p electrons, of which the p orbital along the axis of Vzz holds 1.02 electrons, and the two across it 1.05 each on average. These counts move charge from anions to cations, so they compare only between sites with like neighbours, and to about 0.03 electron. In our tests an imbalance of under 0.2 electron followed the gradient poorly. In a few test crystals an s electron was worth about −19 mm/s of shift, and a p electron +1."]}, "run_times": {"this_property": ["r²SCAN single point with electric field gradients (8 atoms, 3,000 k-points): 16 s on 16 vCPUs (AMD EPYC).", "r²SCAN single point with electric field gradients (8 atoms, 1,408 k-points): 30 s on 4 vCPUs (AMD EPYC).", "r²SCAN single point (8 atoms, 648 k-points): 23 s on 4 vCPUs (AMD EPYC).", "Together these used 7.8 vCPU-minutes."]}}